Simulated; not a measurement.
{"formula": "LaOsSi", "space_group": "P4/nmm", "property": "optical response and colour of a metal", "method": {"name": "r²SCAN", "program": "dft", "known_error": "In our tests on 21 metals, its reflectance near 633 nm missed the measured one by 4 percentage points in the median, but by 19 to 28 in copper, TiN and AuAl₂, and in an earlier test by 38 in VN."}, "notes": ["The spectrum is that of independent particles, without local fields or spin–orbit coupling. The free electrons' damping isn't calculated, but taken as 0.1 eV. The transitions between bands are smeared by 0.1 eV, and their lifetimes, which would smooth peaks and dips, are left out.", "A reflectance is a flat surface's at normal incidence, and the colour is that of its mirror reflection in daylight. They and ε are means over polarisations. The film is free-standing and has that mean ε, and the sunlight is AM1.5G. The sphere is far smaller than the wavelength, and a value for a range is a mean over photon energy. The dip is the lowest clear local minimum from 390 to 750 nm, and its place is only rough.", "r²SCAN misplaces the f levels of La, so the transitions from or to them are unreliable.", "The lowest plasmon is taken as the first energy at which ε₁ rises through zero with an ε₂ under 2, or under 5 if that zero is sharp. The strongest peak of energy loss can lie far higher."], "values": {"unscreened_plasma_energy_of_free_electrons_eV": 3.49, "least_unscreened_plasma_energy_over_polarisations_eV": 3.33, "polarisation_of_plasmon_and_onset": "along c", "lowest_plasmon_eV": 7.68, "interband_onset_eV": null, "reflectance_percent": {"450 nm": 42, "550 nm": 41, "633 nm": 42, "650 nm": 40}, "permittivity_at_633_nm": {"ε1": 10, "ε2": 13}, "dip_in_reflectance": {"wavelength_nm": 710, "reflectance_percent": 36}, "interband_ε2": {"0.5 eV": 19, "0.75 eV": 13, "1 eV": 22, "1.25 eV": 22, "1.5 eV": 13, "2 eV": 14, "3 eV": 12, "5 eV": 11}, "colour_CIELAB": {"L*": 71, "a*": 0, "b*": 1, "C*": 1}, "sunlight_absorbed_by_an_opaque_piece_percent": 54, "daylight_through_a_10_nm_film_percent": 31, "width_of_hyperbolic_range_eV": 0.0, "absorption_of_a_small_sphere_in_water_um2_per_um3": {"400 to 700 nm": 13, "700 to 1350 nm": 7.4}, "mean_interband_ε2_from_800_to_2500_nm": 17}, "structure": {"origin_choice": 2, "cell": {"a": 4.254, "c": 7.223}, "sites": [["La", "2c", 0.25, 0.25, 0.3137], ["Os", "2a", 0.75, 0.25, 0], ["Si", "2c", 0.25, 0.25, 0.8361]], "relaxed_in": "r²SCAN", "starting_structure": "a calculated one from the Open Quantum Materials Database"}, "ground_state": {"method": "r²SCAN", "program": "dft", "energy_above_hull_meV_per_atom": 0, "magnetic_order": "none"}, "notes_on_the_results": {"notes": ["The free electrons' plasma energy is 3.49 eV (3.3 across c and 3.8 along c). The plasmon is given for light polarised along c, where the crystal conducts best. That polarisation's ε₁ first rises through zero at 1.57 eV, but with an ε₂ of 9.5 that is too damped to count as a plasmon. The lowest zero that is sharp, or has little loss, is the plasmon at 7.68 eV. By axis, the lowest plasmons are: none under 8 eV (a zero at 0.70 eV is too damped) across c and 7.68 eV (a zero at 1.57 eV is too damped) along c.", "Up to 8 eV, the mean ε₂ of the transitions between bands has local peaks of 25 at 1.1 eV and 15 at 2.1 eV. For light polarised along c, the ε₂ of the transitions between bands is already over 1 at 0.3 eV, the lowest energy that is looked at, so no onset is given. A clear window, in which it stays under 1 just above the plasmon, is looked for only where the plasmon lies under 5 eV.", "At 633 nm, depending on the polarisation, it reflects 44% across c and 36% along c, a contrast of 8 points.", "Between 0.5 and 5 eV, a small sphere of it in water absorbs with its most prominent peak at 1.56 eV, where its cross-section for each volume is 12 μm² per μm³ and ε is −0.28 + 9.4i for the polarisation that absorbs most. By 5 eV that cross-section has risen further, to 42. The sphere's plasmon needs ε₁ near −3.5 and a small ε₂.", "From 4.98 eV to 5.87 eV, ε₁ is negative for one polarisation and positive for another, and that is the widest of several such stretches. But to count as hyperbolic it has to be larger in size than ε₂ in both, and no such range is 0.05 eV wide. Within that stretch it comes nearest at 5.65 eV, where ε is −2.1 + 9.1i across c and 2.6 + 11i along c."]}, "run_times": {"this_property": ["r²SCAN single point with independent-particle optics (6 atoms, 432 k-points, 104 bands, k·p interpolation between the k-points): 33 s on 4 vCPUs (AMD EPYC)."]}}